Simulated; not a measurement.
{"formula": "ScTiAg4", "space_group": "P4/mmm", "property": "magnetocrystalline anisotropy and orbital moments", "method": {"name": "r²SCAN with spin–orbit coupling, in the projected form, by second variation, summed by tetrahedra", "program": "dft", "known_error": "On 20 ferromagnetic metals in our tests, given their measured structures and orders, it had the measured easy direction for 16 and the anisotropy constant within a factor of two for 10, but another order can reverse its sign. r²SCAN has no unique form for spins that can tilt. On 60 random magnets with small cells, in the DFT code but with smearing, older PAW data and coarser k-meshes, the spin–orbit part in its multicollinear form, which we trust less, differed from the projected form's by a median of 21%, and had the other sign for 6. In the projected form, second variation came within 10% of self-consistent runs for 56 of the 58 of those that had both."}, "notes": ["The anisotropy is for 0 K, and includes the dipolar energy. We haven't tested the orbital moments against measurements.", "The remaining notes are on the crystal's structure and ground state.", "r²SCAN can give a metal moments that are too large, or that the real one lacks, and can choose the wrong order."], "values": {"anisotropy_constant_MJ_per_m3": -0.046, "anisotropy_energy_meV_per_magnetic_atom": -0.03, "easy_plane_at_right_angles_to": "c", "direction_is_clear_of_the_k_point_error": true, "orbital_moments_μB": {"spins along c": {"Ti": 0.011}, "spins along a": {"Ti": -0.009}}}, "structure": {"cell": {"a": 3.464, "c": 8.865}, "sites": [["Sc", "1a", 0, 0, 0], ["Ti", "1d", 0.5, 0.5, 0.5], ["Ag", "2g", 0, 0, 0.3374], ["Ag", "2h", 0.5, 0.5, 0.1721]], "relaxed_in": "r²SCAN", "starting_structure": "a calculated one from the Open Quantum Materials Database"}, "ground_state": {"method": "r²SCAN", "program": "dft", "energy_above_hull_meV_per_atom": 51, "magnetic_order": "antiferromagnetic"}, "notes_on_the_results": {"notes": ["In the calculated order, spins are parallel out to 7.75 Å, and opposed in all of the Ti–Ti pairs at 8.87 Å and in all at 9.52 Å. The real crystal's pattern can be another.", "Spin–orbit coupling is added to the collinear state by second variation. In r²SCAN the spin moments within atomic spheres are Ti ±0.74 μB.", "The spins lie in the plane at right angles to c. Along c they cost 0.0305 meV per magnetic atom more, so K = −0.046 MJ/m³, to within about 0.006 from the k-points and how they are summed.", "In meV per magnetic atom, the energy along a less that along c is made of −0.0224 from spin–orbit coupling in second variation with smearing, −0.0002 from removing the smearing and −0.0079 from the dipolar fields between the atoms (without a sample's shape). Half the change in each element's spin–orbit energy is Sc +0.0014, Ti −0.0135, Ag −0.0105. That splits what two elements cause together equally between them, and would add up to the first part if second order were exact.", "Orbital moments are means over a site's atoms, projected on orthogonalised (Löwdin) atomic orbitals, in second variation, and positive where parallel to the atom's spin.", "The dipolar part is summed over the spin density of the run without spin–orbit coupling. It leaves out each atom's field on itself, taking an atom to be all the points that lie nearest to it. With touching spheres as the atoms, it would be −0.0084 meV per magnetic atom, in place of −0.0079.", "In its projected form, r²SCAN sees the spin density only along the direction that is being tested, so a tilt of the spins away from that direction has no exchange field.", "The finest k-mesh has 2,904 points. The directions' energies are summed on it by tetrahedra, which have no smearing but converge more slowly with the k-mesh. The density, the spin and orbital moments and the elements' shares have a Gaussian smearing of 0.1 eV. The PAW data and the cutoff, of 462 eV, are the defaults of the DFT code."]}, "run_times": {"this_property": ["r²SCAN single point (12 atoms, 363 k-points, spin-polarised): 49 s on 8 vCPUs (Intel Xeon).", "NumPy and SciPy, dipolar sum over the spin density: 7 s on 8 vCPUs (Intel Xeon).", "r²SCAN single point with force-theorem magnetic anisotropy, continued from the converged state (12 atoms, 363 k-points, 2,904-point k-mesh for the non-self-consistent bands, spin-polarised): 6.9 min on 8 vCPUs (Intel Xeon).", "Together these used 63 vCPU-minutes."]}}